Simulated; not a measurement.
{"title": "Selective deposition: the packing of a layer of BuSH [butanethiol] on amorphous Si₃N₄ with 4.3 NH₂ and 4.3 NH per nm²", "series": [{"series": "Selective deposition: a layer of BuSH [butanethiol] on each surface", "what_changes": "the surface"}, {"series": "Selective deposition: a layer of each inhibitor on amorphous Si₃N₄ with 4.3 NH₂ and 4.3 NH per nm²", "what_changes": "the inhibitor"}], "layer": "a layer of C₄H₉S from BuSH, held by S–Si bonds, in place of some of the face's NH₂", "equation": "BuSH + NH₂* → C₄H₉S* + NH₃", "notation": "A star marks what is bound to the surface.", "method": {"slab": "The slab was cut from a glass that learned NEP potentials quenched from the melt, and that r²SCAN+rVV10 relaxed to zero stress. Its lower part is held, and the cut bonds there are capped with H. The learned PET-MAD-S 1.6 annealed both the glass and the slab's top, and r²SCAN+rVV10 then chose among several forms. For this record DFT relaxed all but the 39 held atoms of the slab's 105 (Si₃₁N₄₆H₂₈), in a periodic cell of 10.73 by 10.87 Å at 87° (1.16 nm²) that is 30 Å high.", "dft": "Plane-wave PAW DFT, with a cutoff of 510 eV (around which the plane waves fade out), the Γ point alone, Gaussian smearing of 0.01 eV and a dipole correction. Each gas is one molecule in a box, at the same cutoff. Structures were converged on r²SCAN+rVV10's own forces, nearly always to 0.04 eV/Å, and to 0.1 unless a doubt says otherwise, by our optimiser, in which a learned potential only chooses the next point. Each energy is then a single point with a search for lower electronic states, magnetic ones included. The values in HSE06-D3(BJ), optB88-vdW, rev-vdW-DF2 and ωB97M-V are such single points on r²SCAN+rVV10's structures, and not those methods' own minima or saddles.", "form": "Its form is the product of a first reaction on the clean face: condensation of its S–H with the face's N–H group.", "search": "Molecules were added one at a time, from 333 starts in all, which the potential PET-MAD (PET-MAD-S 1.6, learned from r²SCAN without spin), with D3(BJ) added, relaxed and ranked. In that search each took the lowest site that was left, and the earlier ones kept theirs, though DFT may have preferred other sites at each coverage. The best were also annealed from 450 K with a second learned potential. At each listed coverage DFT took a few steps from the best few of each search, and relaxed the lowest. A lower packing may exist.", "lower_forms": "In r²SCAN+rVV10, a start from the packing of an inhibitor with other tails found the cell with 1 molecule 0.05 eV lower and the cell with 4 molecules 0.13 eV lower. DFT relaxed each such form, in which molecules or protons have moved, and perhaps some of the face's own atoms and bonds. The energies below are the lowest forms', but the structures, their other properties and the run times are the first search's."}, "known_errors": ["This method's transition states missed our check against measurements: r²SCAN+rVV10 put 18 of 19, mostly of small molecules on silicon and metals, lower against the gas than experiments do, and was off by 0.38 eV on average (76% of their mean size, or 3.7 decades in a rate at 250 °C), and rev-vdW-DF2 by 0.30 eV (59%). A second check judged r²SCAN+rVV10's mean errors by pass marks that we fixed beforehand. Its measurements are mostly of small molecules, and its desorptions mostly of weakly bound ones, near 200 K. The 55 free-energy barriers to desorption from metals were 22% off, mostly too high, which passes, but is no better than guessing one value for all (rev-vdW-DF2 was 30% off, mostly too low, and misses). Without Au and Ag r²SCAN+rVV10's error is 32%, which would miss. The 31 on bare oxides and graphite were 18% off, which passes (rev-vdW-DF2 was 29% off, and misses). The 20 prefactors of desorption were 1.5 decades off, mostly too high, which only just passes, but is no better than guessing one value for all. The 16 free-energy barriers to a first reaction on metals were 26% off, mostly too low, which misses (rev-vdW-DF2 was 26% off, mostly too low, and misses). The 14 free-energy barriers to a layer's decomposition on metals were 51% off, mostly too high, which misses, and is no better than guessing one value for all (rev-vdW-DF2 was 50% off, and misses). The worst was four times too high, in a perfect layer that left its fragments no free site, and 3 more layers gave no value. The 10 chances that a precursor reacts at a collision were 4.2 decades off, too high in 8, which misses, and is no better than guessing one value for all (rev-vdW-DF2 was 4.0 decades off, too high in 8, and misses). About half of those references are our estimates from the dose that saturates a face, whereas the calculation is for its best site. The 12 chances that H₂ or CH₄ reacts at a collision with a metal were 1.6 decades off, too high in 12, which passes (rev-vdW-DF2 was 1.0 decades off, too high in 10, and passes). The 43 full layers' densities were 27% off, which misses. On metals the outcome was right for 42 of 43 molecules that react on heating, and 18 of 27 that leave whole, which misses. Another 5 of its slowest cases hadn't ended. No rate was checked for a precursor of Mo, Ru or Hf, on a native oxide, or for any precursor on a layer.", "Of 30 random early layers that were searched again, twice as hard and from another seed, 28 (nine on conductors) were compared in r²SCAN+rVV10, as the other two had since been given another form. The full layer's count changed in 10 (36%), by one molecule in seven and by two in three, so its density is rough. At the same coverage the mean energy of adding moved by 0.05 eV on average (4% of its mean size), either way. The first molecule's moved by over 0.1 eV in five, and by 0.69 eV (32%) at most.", "This is one patch of 1.2 nm² of one glass, whose sites differ from each other and from other patches'. Its top has tetrahedra that share an edge, which may be unusually reactive.", "Every molecule takes one form, that of the first on the clean face, and counts only if it lies about as close to the face as that. Later reactions, such as further bonds to the face or cross-links, are left out, as are the barriers to adding each molecule. The cell holds a whole number of molecules, so the density comes in steps of 0.86 per nm². A real layer has disorder and gaps that so small a cell can't show.", "Energies are electronic ones, extrapolated to no smearing, with no zero-point, thermal or entropy terms and no spin–orbit coupling. They hold for this slab and coverage, and the slab's size wasn't varied for this case.", "These are calculated steps on ideal slabs, and no forecast of whether or where a film grows, even where the methods agree. A rule that we built on such steps called 22 of 50 published cases of selective deposition rightly (44%), where always saying “no selectivity” gets 25.", "The Si₃N₄ slab isn't in its lowest form. The values here count from the slab as it was prepared, unless they say otherwise."], "coverages": {"about": "An energy of adding is the equation's, for each molecule that was added since the row before, and is negative where that is favourable. Heights are those of each molecule's top atom above the clean face's four highest heavy atoms. The hidden share and the widest opening (a circle's diameter) are of the molecules' van der Waals spheres, seen from straight above. The spacing is the mean distance to the nearest molecule's foot. Charges are Bader's, for each molecule's largest fragment. All but the energies are r²SCAN+rVV10's.", "in_order": [{"molecules": 0, "per_nm2": 0.0, "protons_on_the_face": {"N–H": 15}, "dipole_e_Å": 0.48, "levels_from_the_vacuum_eV": {"highest_filled": -4.53, "lowest_empty": -0.76}}, {"molecules": 1, "per_nm2": 0.9, "energy_of_adding_eV": {"r²SCAN+rVV10": -0.42, "rev-vdW-DF2": -0.42, "optB88-vdW": -0.54, "HSE06-D3(BJ)": -0.61, "ωB97M-V": -0.45}, "bonds_to_the_face": {"S–Si": {"for_each_molecule": 1.0, "mean_Å": 2.15}}, "heights_Å": [3.8], "spacing_Å": 10.7, "hidden_share": 0.29, "widest_opening_Å": 7.3, "charge_e": -0.73, "protons_on_the_face": {"N–H": 13}, "dipole_e_Å": 0.3, "levels_from_the_vacuum_eV": {"highest_filled": -4.83, "lowest_empty": -0.84}}, {"molecules": 2, "per_nm2": 1.7, "bonds_to_the_face": {"S–Si": {"for_each_molecule": 1.0, "mean_Å": 2.17}}, "heights_Å": [4.0, 4.3], "spacing_Å": 5.8, "hidden_share": 0.48, "widest_opening_Å": 5.9, "charge_e": -0.72, "protons_on_the_face": {"N–H": 11}, "dipole_e_Å": 0.24, "levels_from_the_vacuum_eV": {"highest_filled": -4.93, "lowest_empty": -0.88}}, {"molecules": 3, "is": "the full layer", "bonds_to_the_face": {"S–Si": {"for_each_molecule": 1.0, "mean_Å": 2.16}}, "heights_Å": [3.6, 4.1, 4.2], "spacing_Å": 4.4, "hidden_share": 0.75, "widest_opening_Å": 3.0, "charge_e": -0.72, "protons_on_the_face": {"N–H": 9}, "dipole_e_Å": 0.17, "levels_from_the_vacuum_eV": {"highest_filled": -5.03, "lowest_empty": -0.93}}, {"molecules": 4, "per_nm2": 3.4, "is": "one more than the full layer", "bonds_to_the_face": {"S–Si": {"for_each_molecule": 1.0, "mean_Å": 2.16}}, "heights_Å": [4.0, 4.2, 4.4, 5.3], "spacing_Å": 4.2, "hidden_share": 0.9, "widest_opening_Å": 2.0, "charge_e": -0.71, "protons_on_the_face": {"N–H": 7}, "dipole_e_Å": 0.17, "levels_from_the_vacuum_eV": {"highest_filled": -5.0, "lowest_empty": -1.1}}]}, "full_layer": {"criterion": "By our own criterion the layer is full once further molecules would each gain over 0.6 eV less than the first, on average. That includes 0.1 eV, as its first molecule lies deeper than in the separate calculation on the clean face. The rest is the least limit that we use.", "count_by_each_method_among_the_listed_coverages": {"r²SCAN+rVV10": 4, "rev-vdW-DF2": 4, "optB88-vdW": 4, "HSE06-D3(BJ)": 4, "ωB97M-V": 4}}, "values": [{"quantity": "the energy of adding the first molecule", "eV": {"r²SCAN+rVV10": -0.42, "rev-vdW-DF2": -0.42, "optB88-vdW": -0.54, "HSE06-D3(BJ)": -0.61, "ωB97M-V": -0.45}, "agreement": "The slab's 5 methods with dispersion agree on the sign, and span 0.19 eV, or 45% of r²SCAN+rVV10's value."}, {"quantity": "the mean energy of adding a molecule, up to the full layer", "eV": {"r²SCAN+rVV10": -0.38, "rev-vdW-DF2": -0.39, "optB88-vdW": -0.51, "HSE06-D3(BJ)": -0.54, "ωB97M-V": -0.43}, "agreement": "The slab's 5 methods with dispersion agree on the sign, and span 0.16 eV, or 42% of r²SCAN+rVV10's value."}], "structure": {"about": "The full layer as r²SCAN+rVV10 relaxed it, in Å, without the hydrogens on carbon. The vacuum lies along +z.", "cell_in_the_plane": [[10.73, 0.0], [0.59, 10.85]], "molecules": ["C 10.45 5.20 17.71; C 9.95 6.51 17.12; C 8.81 6.31 16.13; C 8.31 7.64 15.58; S 6.87 7.47 14.44", "C 3.86 7.79 17.46; C 3.30 7.23 16.16; C 3.59 5.75 16.00; C 3.22 5.18 14.63; S 1.41 5.20 14.33", "C 5.05 -0.10 16.02; C 4.48 1.08 16.80; C 3.27 1.72 16.11; C 2.01 0.87 16.20; S 0.59 1.56 15.28"], "atoms_of_the_face_that_they_are_bonded_to": "Si 1.44 4.26 12.38; Si 7.92 7.52 12.55; Si 1.26 1.37 13.25"}, "notes_on_the_results": {"doubts": ["By r²SCAN+rVV10 this form wouldn't be taken up in 100 s at 100 Pa and then stay for a second, between 100 and 300 °C, so the layer may not form."]}, "run_times": ["search for a layer's packing with the learned potential PET-MAD and D3(BJ), 6 runs (119 to 189 atoms): 3 to 789 s each on 32 vCPUs (AMD EPYC).", "r²SCAN+rVV10 relaxation, with the learned potential PET-MAD choosing the steps, 3 runs (105 to 127 atoms): 20 to 48 s each on 16 vCPUs (AMD EPYC).", "r²SCAN+rVV10 single point, with a search for lower electronic states, 8 runs (105 to 160 atoms): 48 to 94 s each on 16 vCPUs (AMD EPYC, Intel Xeon).", "anneals by molecular dynamics, and relaxations with a learned potential, and not DFT, 5 runs (116 to 160 atoms): 103 to 141 s each on one shared H100.", "r²SCAN+rVV10 start of a relaxation, with the learned potential PET-MAD choosing the steps, 25 runs (116 to 160 atoms): 33 to 99 s each on 16 vCPUs (AMD EPYC, Intel Xeon).", "r²SCAN+rVV10 relaxation of a molecule in the DFT code, with the learned potential PET-MAD choosing the steps, 2 runs (4 to 15 atoms): 25 to 36 s each on 8 vCPUs (AMD EPYC, Intel Xeon).", "r²SCAN+rVV10 single point of a molecule in the DFT code, with a search for lower electronic states, 2 runs (4 to 15 atoms): 18 to 39 s each on 8 vCPUs (AMD EPYC, Intel Xeon).", "search for a layer's weakest molecule with the learned potential PET-MAD and D3(BJ) (147 atoms): 41 s on 16 vCPUs (AMD EPYC).", "rev-vdW-DF2 single point, with a search for lower electronic states, 5 runs (105 to 149 atoms): 48 to 82 s each on 16 vCPUs (AMD EPYC, Intel Xeon).", "optB88-vdW single point, with a search for lower electronic states, 5 runs (105 to 149 atoms): 42 to 55 s each on 16 vCPUs (AMD EPYC).", "HSE06-D3(BJ) single point, with a search for lower electronic states, 4 runs (105 to 149 atoms): 11 to 15 s each on one H200.", "ωB97M-V single point, with a search for lower electronic states, 3 runs (105 to 138 atoms): 20 to 27 s each on one H200.", "HSE06-D3(BJ) single point, with a search for lower electronic states (116 atoms): 21 s on one H100.", "ωB97M-V single point, with a search for lower electronic states, 2 runs (116 to 149 atoms): 23 to 42 s each on one H100.", "rev-vdW-DF2 single point of a molecule in the DFT code, with a search for lower electronic states, 2 runs (4 to 15 atoms): 14 to 28 s each on 8 vCPUs (AMD EPYC).", "optB88-vdW single point of a molecule in the DFT code, with a search for lower electronic states, 2 runs (4 to 15 atoms): 11 to 29 s each on 8 vCPUs (AMD EPYC).", "HSE06-D3(BJ) single point of a molecule in the DFT code, with a search for lower electronic states, 2 runs (4 to 15 atoms): 11 to 26 s each on 8 vCPUs (AMD EPYC).", "ωB97M-V single point of a molecule in the DFT code, with a search for lower electronic states, 2 runs (4 to 15 atoms): 42 to 92 s each on 8 vCPUs (AMD EPYC)."]}